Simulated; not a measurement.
{"material": "amorphous SiO₂/largely crystalline HfO₂ with an oxide layer of 50% La and 50% Na, at 10.9×10¹⁴ cations/cm²", "family": "thinner and thicker dipole layers between amorphous silica and largely crystalline hafnia", "design": {"dopant": "Na", "codopant": "La", "share": 50, "cations": 12}, "added_cations_1e14_per_cm2": {"La": 5.44, "Na": 5.44}, "method": "Learned potentials made this structure. NEP89 quenched the two films, and PET-MAD relaxed them, and then, with every mass set to 25 u, melted the middle of the stack at 5000 K, held it at 3200 K for 4.5 ps, cooled it to 1400 K in 9 ps and then to 100 K, and relaxed it. r²SCAN at 500 eV (PAW, Γ point, dipole correction) then relaxed it for up to 12 steps, towards 0.12 eV/Å. Atoms tagged 0 stayed where the potentials put them, and those tagged 2 moved as one body. The undoped stacks' and crystalline oxides' values were calculated beforehand in the DFT code, with the same PAW files. A threshold shift is the vacuum step of a blank, which is the same stack with a layer of HfO₂, less this stack's. The blank's layer has as many cations as this one. What HSE06 adds to the blank is taken from a blank with eight. No cell was tested for whether bonds still join the silica to the hafnia.", "check_against_measurements": "At this dose the method failed its check. With La, Al and Y, mean shifts from the blank were 0.37 V off, where predicting no shift gives 0.29, though the three came out in the measured order. From the stack with no layer, which wasn't the check's zero, they were 0.20 V off. The measured values were interpolated or scaled from other doses, and the other elements and quantities are unchecked at this one. Measured with La alone, in other stacks: −55 mV for each 10¹⁴/cm² (Suarez-Segovia et al., IEEE Electron Device Letters), and −0.35 V from a cap of unknown dose (Sato et al., VLSI Symposium 2008). No measured shift was compared for Na.", "limits": "There is no silicon channel, gate metal or fixed charge, and the layer was put at the interface by hand. The potentials have no explicit long-range electrostatics. PET-MAD's energies favour large dipoles more than r²SCAN's do, so it probably exaggerates differences between layers. The slab's free faces can set its gap. The melt's height is fixed by an assumed volume for each oxide, which the added thickness mostly repeats.", "note": "This is one small glass. Its step scatters from glass to glass by 0.6 to 1.2 V, depending on the layer, so only the mean of many is a prediction. A state's shares are as the DFT code divides it among the atoms, and another division would give other shares.", "zero_of_the_shifts": "The blank only adds HfO₂ to HfO₂, which should shift nothing, yet its vacuum step lies 0.41 ± 0.05 V from that of the stack with no layer, for an unknown cause. So the zero of these shifts is unsure by about that much, and those from the blank were mostly more negative than the measured ones.", "threshold_shift_of_all_cells_V": {"mean": -1.613, "standard_error": 0.081, "cells": 126, "mean_from_the_stack_with_no_layer": -1.198}, "r2SCAN": {"vacuum_step_hafnia_less_silica_eV": 0.813, "slab_gap_eV": 3.346, "highest_filled_state_shares": {"O": 0.95, "Si": 0.0, "Hf": 0.05, "Na": 0.0, "La": 0.0}, "lowest_empty_state_shares": {"O": 0.64, "Si": 0.24, "Hf": 0.0, "Na": 0.08, "La": 0.03}, "threshold_shift_V": -3.091, "largest_force_left_eV_per_angstrom": 0.119, "dopants": {"La": {"effective_coordination_number": 5.92, "oxygen_bond_angstrom": 2.466, "share_of_its_oxygens_on_Si": 0.48, "share_of_its_oxygens_on_Hf": 0.67}, "Na": {"effective_coordination_number": 4.18, "oxygen_bond_angstrom": 2.375, "share_of_its_oxygens_on_Si": 0.95, "share_of_its_oxygens_on_Hf": 0.23}}, "Si_O_Si_bridges": 36, "oxygens_on_one_Si": 24, "O_O_bonds": 0}, "structure_from_the_learned_potentials": {"cell_angstrom": [10.5, 10.5, 30.0], "elements": "O O O Si O O Si O O Si Si Si O O Si Si O Si O Si O Si Si Si O O Si O Si O O O Si Si O O Si O O Si O O Si O O O O O O O O O O Si O Si Si O O Si O O O O O O O O Si O O O O Hf Hf O O O O O O O O Hf Hf O O Hf O O O Hf O O O O Hf Hf O O O O Hf O Hf O O O Hf O Hf Hf O O O O O Hf Hf Hf O O O Hf Hf O O Hf O Hf O O O Hf O Hf O O O O Hf O Hf O Na O Na La Na O Na O O Na O La O La O O O O La O Na La O La", "tags": "011011110011110001000010000011011101011110111101000011001110011110001010212112212221211212111111112222111222212212111221122122111222221121122211111111111111111111111111", "positions_angstrom": [[9.99, 1.163, 5.328], [6.09, 1.63, 10.452], [4.337, 7.084, 16.026], [6.334, 0.602, 7.118], [10.349, 8.543, 9.317], [6.56, 6.201, 14.772], [10.247, 3.548, 15.254], [10.319, 9.384, 11.798], [8.33, 4.993, 7.821], [7.31, 4.896, 9.085], [10.169, 1.875, 9.264], [5.482, 7.462, 9.769], [7.906, 10.158, 10.862], [0.061, 3.096, 10.298], [10.016, 8.405, 7.709], [2.273, 7.023, 6.938], [2.165, 5.665, 6.04], [0.239, 9.174, 13.373], [5.89, 4.426, 8.404], [10.462, 2.546, 6.117], [2.137, 4.033, 8.11], [7.879, 7.685, 5.895], [3.815, 5.379, 11.575], [8.198, 4.75, 6.204], [9.816, 9.944, 7.208], [5.176, 10.099, 6.566], [4.969, 8.501, 6.788], [7.59, 0.715, 6.1], [3.924, 1.346, 15.176], [6.806, 6.46, 9.537], [8.616, 7.689, 7.333], [6.154, 10.257, 12.882], [9.884, 4.558, 10.573], [5.505, 7.422, 14.901], [2.608, 6.528, 8.463], [8.25, 4.387, 10.264], [9.007, 10.452, 5.883], [9.933, 5.345, 11.946], [4.412, 6.596, 10.624], [7.309, 0.824, 9.877], [2.594, 4.836, 10.534], [3.49, 7.952, 6.344], [6.365, 8.572, 17.271], [6.416, 8.618, 15.636], [8.586, 1.733, 9.425], [5.795, 8.688, 10.804], [8.546, 9.016, 5.131], [7.766, 8.063, 12.464], [6.987, 0.029, 8.483], [0.841, 7.789, 6.988], [8.214, 6.169, 5.361], [1.482, 3.083, 5.757], [4.575, 7.968, 13.707], [6.938, 9.306, 11.874], [6.249, 7.796, 6.05], [5.566, 3.624, 7.006], [1.88, 5.238, 9.162], [1.611, 9.949, 13.771], [0.511, 0.587, 9.777], [2.477, 4.132, 6.525], [10.492, 2.224, 7.7], [5.448, 1.253, 15.721], [6.248, 7.008, 17.852], [2.149, 9.144, 10.737], [4.719, 4.123, 11.851], [5.664, 2.043, 7.318], [4.088, 3.887, 6.377], [4.992, 8.235, 8.377], [0.66, 9.588, 10.392], [6.736, 4.058, 5.957], [0.292, 5.509, 9.501], [9.41, 3.754, 5.774], [3.614, 0.377, 22.855], [1.78, 1.49, 19.439], [2.201, 5.634, 23.34], [7.718, 9.071, 17.942], [1.535, 8.896, 21.257], [8.822, 2.135, 24.819], [8.824, 9.131, 24.82], [2.318, 5.759, 21.212], [1.086, 0.384, 23.054], [6.337, 3.886, 23.055], [0.764, 9.135, 24.866], [7.113, 3.717, 20.571], [10.118, 0.384, 24.447], [4.086, 1.434, 18.459], [9.752, 9.727, 14.54], [2.202, 9.134, 23.34], [2.245, 3.557, 18.988], [8.823, 5.636, 24.822], [7.596, 2.642, 16.604], [3.381, 4.118, 20.674], [10.367, 0.898, 19.894], [1.135, 4.426, 15.056], [7.308, 5.583, 21.203], [4.789, 8.739, 20.725], [3.089, 7.658, 20.604], [5.575, 2.28, 17.457], [8.865, 7.378, 22.862], [3.572, 9.132, 24.813], [8.866, 0.379, 22.864], [0.763, 2.135, 24.868], [9.68, 8.708, 17.433], [2.606, 10.211, 19.459], [1.892, 3.524, 16.97], [6.338, 0.386, 23.054], [3.612, 3.881, 22.857], [1.084, 3.884, 23.052], [4.865, 7.384, 24.441], [9.968, 8.54, 19.359], [7.454, 9.135, 23.347], [2.2, 2.135, 23.339], [7.984, 9.283, 21.175], [6.011, 2.134, 24.868], [3.025, 0.126, 15.816], [2.94, 5.86, 12.857], [0.458, 7.568, 13.591], [4.865, 0.383, 24.44], [10.118, 3.883, 24.446], [0.78, 0.313, 15.652], [6.882, 1.345, 18.706], [1.087, 7.383, 23.054], [6.338, 7.386, 23.056], [4.342, 6.036, 17.856], [4.865, 3.884, 24.441], [6.012, 5.634, 24.869], [5.474, 4.329, 17.495], [8.687, 1.892, 18.009], [9.243, 7.023, 16.438], [7.452, 2.135, 23.346], [3.57, 2.132, 24.81], [3.572, 5.635, 24.811], [0.765, 5.633, 24.866], [10.117, 7.383, 24.446], [7.294, 1.949, 21.303], [10.025, 9.71, 20.941], [3.614, 7.38, 22.855], [8.317, 3.722, 18.982], [1.193, 9.062, 16.793], [8.862, 3.882, 22.864], [7.453, 5.635, 23.348], [6.012, 9.136, 24.868], [3.125, 9.612, 17.7], [5.115, 9.429, 17.791], [4.432, 2.952, 9.921], [3.374, 2.767, 15.814], [1.232, 6.812, 11.579], [6.794, 7.592, 20.313], [8.67, 7.586, 10.444], [10.229, 3.489, 16.932], [7.435, 0.081, 14.871], [0.164, 2.056, 14.772], [3.101, 7.715, 18.533], [5.824, 2.266, 12.584], [1.441, 1.486, 17.404], [7.801, 5.061, 16.878], [3.818, 1.366, 13.573], [2.243, 6.629, 14.936], [2.657, 5.372, 16.992], [4.414, 5.884, 19.863], [5.191, 3.29, 20.256], [8.942, 4.327, 14.766], [8.774, 6.509, 13.832], [2.568, 2.223, 21.157], [2.656, 3.414, 13.409], [5.21, 0.666, 20.594], [9.573, 0.296, 16.961], [3.806, 9.729, 12.466]]}, "structure_after_r2SCAN": {"cell_angstrom": [10.5, 10.5, 30.0], "elements": "O O O Si O O Si O O Si Si Si O O Si Si O Si O Si O Si Si Si O O Si O Si O O O Si Si O O Si O O Si O O Si O O O O O O O O O O Si O Si Si O O Si O O O O O O O O Si O O O O Hf Hf O O O O O O O O Hf Hf O O Hf O O O Hf O O O O Hf Hf O O O O Hf O Hf O O O Hf O Hf Hf O O O O O Hf Hf Hf O O O Hf Hf O O Hf O Hf O O O Hf O Hf O O O O Hf O Hf O Na O Na La Na O Na O O Na O La O La O O O O La O Na La O La", "tags": "011011110011110001000010000011011101011110111101000011001110011110001010212112212221211212111111112222111222212212111221122122111222221121122211111111111111111111111111", "positions_angstrom": [[9.99, 1.163, 5.328], [6.144, 1.614, 10.459], [4.44, 7.238, 16.023], [6.334, 0.602, 7.118], [10.375, 8.532, 9.299], [6.562, 6.086, 14.709], [10.406, 3.464, 15.097], [10.398, 9.38, 11.743], [8.33, 4.993, 7.821], [7.31, 4.896, 9.085], [10.193, 1.861, 9.263], [5.521, 7.457, 9.753], [7.973, 10.119, 10.822], [0.079, 3.086, 10.288], [10.016, 8.405, 7.709], [2.273, 7.023, 6.938], [2.165, 5.665, 6.04], [0.324, 9.142, 13.311], [5.89, 4.426, 8.404], [10.462, 2.546, 6.117], [2.137, 4.033, 8.11], [7.879, 7.685, 5.895], [3.831, 5.375, 11.525], [8.198, 4.75, 6.204], [9.816, 9.944, 7.208], [5.176, 10.099, 6.566], [4.969, 8.501, 6.788], [7.59, 0.715, 6.1], [4.049, 1.279, 15.112], [6.847, 6.464, 9.509], [8.616, 7.689, 7.333], [6.266, 10.235, 12.854], [9.892, 4.546, 10.528], [5.628, 7.398, 14.845], [2.608, 6.528, 8.463], [8.255, 4.353, 10.241], [9.007, 10.452, 5.883], [9.949, 5.398, 11.856], [4.449, 6.563, 10.556], [7.35, 0.797, 9.881], [2.55, 4.88, 10.532], [3.49, 7.952, 6.344], [6.66, 8.421, 17.171], [6.696, 8.503, 15.526], [8.614, 1.708, 9.406], [5.859, 8.666, 10.784], [8.546, 9.016, 5.131], [7.847, 8.012, 12.416], [6.987, 0.029, 8.483], [0.841, 7.789, 6.988], [8.214, 6.169, 5.361], [1.482, 3.083, 5.757], [4.726, 7.948, 13.642], [7.026, 9.264, 11.853], [6.249, 7.796, 6.05], [5.566, 3.624, 7.006], [1.862, 5.242, 9.145], [1.745, 9.844, 13.68], [0.559, 0.577, 9.724], [2.477, 4.132, 6.525], [10.492, 2.224, 7.7], [5.574, 1.218, 15.648], [6.503, 6.835, 17.675], [2.222, 9.144, 10.636], [4.707, 4.091, 11.776], [5.664, 2.043, 7.318], [4.088, 3.887, 6.377], [4.992, 8.235, 8.377], [0.722, 9.578, 10.345], [6.736, 4.058, 5.957], [0.26, 5.479, 9.408], [9.41, 3.754, 5.774], [4.188, 0.101, 22.709], [2.272, 1.27, 19.198], [2.775, 5.357, 23.194], [8.035, 8.816, 17.878], [2.134, 8.673, 21.083], [9.396, 1.859, 24.673], [9.398, 8.855, 24.675], [2.832, 5.456, 21.096], [1.66, 0.108, 22.908], [6.911, 3.609, 22.909], [1.338, 8.858, 24.72], [7.583, 3.48, 20.533], [10.692, 0.107, 24.301], [4.39, 1.404, 18.521], [9.866, 9.747, 14.457], [2.776, 8.857, 23.194], [2.604, 3.426, 18.836], [9.397, 5.359, 24.676], [7.9, 2.331, 16.496], [3.838, 3.817, 20.497], [10.854, 0.636, 19.828], [1.244, 4.392, 14.88], [7.846, 5.36, 21.076], [5.264, 8.486, 20.523], [3.585, 7.336, 20.507], [5.886, 2.066, 17.446], [9.439, 7.102, 22.716], [4.146, 8.855, 24.667], [9.44, 0.103, 22.718], [1.338, 1.858, 24.722], [9.997, 8.466, 17.334], [2.804, 9.925, 18.918], [2.026, 3.477, 16.878], [6.912, 0.11, 22.908], [4.187, 3.605, 22.711], [1.659, 3.607, 22.906], [5.44, 7.107, 24.296], [10.4, 8.294, 19.222], [8.028, 8.859, 23.201], [2.774, 1.859, 23.193], [8.477, 9.023, 21.04], [6.586, 1.858, 24.722], [3.21, 0.013, 15.751], [3.013, 5.911, 12.802], [0.473, 7.532, 13.51], [5.439, 0.107, 24.294], [10.692, 3.607, 24.3], [0.984, 0.235, 15.583], [7.233, 1.059, 18.609], [1.661, 7.107, 22.908], [6.913, 7.109, 22.91], [4.652, 5.813, 17.69], [5.44, 3.607, 24.295], [6.586, 5.357, 24.723], [5.763, 4.099, 17.319], [9.001, 1.66, 17.923], [9.48, 6.809, 16.309], [8.026, 1.859, 23.2], [4.145, 1.856, 24.664], [4.146, 5.359, 24.665], [1.339, 5.356, 24.72], [10.692, 7.107, 24.3], [7.843, 1.677, 21.16], [10.542, 9.478, 20.821], [4.189, 7.103, 22.709], [8.619, 3.499, 18.83], [1.443, 8.714, 16.462], [9.437, 3.606, 22.718], [8.027, 5.358, 23.202], [6.586, 8.86, 24.722], [3.428, 9.065, 17.36], [5.419, 9.32, 17.656], [4.479, 2.879, 9.913], [3.406, 2.671, 15.661], [1.288, 6.813, 11.548], [7.289, 7.343, 20.166], [8.793, 7.465, 10.48], [10.379, 3.466, 16.778], [7.596, 0.107, 14.805], [0.347, 1.957, 14.682], [3.395, 7.361, 18.467], [5.905, 2.264, 12.588], [1.558, 1.471, 17.275], [8.063, 4.79, 16.794], [3.94, 1.299, 13.501], [2.268, 6.602, 14.896], [2.948, 5.246, 16.764], [4.852, 5.599, 19.662], [5.7, 3.073, 20.161], [9.052, 4.176, 14.612], [8.815, 6.457, 13.834], [3.057, 1.934, 20.983], [2.822, 3.375, 13.399], [5.703, 0.394, 20.528], [9.902, 0.031, 16.939], [3.9, 9.694, 12.432]]}, "run_times": ["melt and quench of 2 cells with the learned potential PET-MAD, 64 runs (168 atoms): 3,001 to 10,819 s each on 4 vCPUs (AMD EPYC, Intel Xeon).", "r²SCAN relaxation, 126 runs (168 atoms): 140 to 1,086 s each on 16 vCPUs (AMD EPYC, Intel Xeon).", "HSE06 single point, 4 runs (168 atoms): 629 to 934 s each on 16 vCPUs (AMD EPYC, Intel Xeon)."]}